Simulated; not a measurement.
{"formula": "DyAl2", "space_group": "Fd-3m", "property": "plasma frequency and Fermi velocity", "method": {"name": "r²SCAN", "program": "Our DFT code and BoltzTraP2 26.3.1", "known_error": "In our tests on 28 metals, its plasma frequencies missed the measured ones by 13% in the median and were mostly too high, most of all in the magnets Fe and FeSn, at 1.7 and 2.6 times the measured."}, "notes": ["BoltzTraP2 interpolated the bands from 165 irreducible k-points. The sums over the Fermi surface are at 300 K, without spin–orbit coupling. The plasma frequency is Drude's, unscreened. All electrons are taken to have one mean free path λ, which isn't calculated. Correlations that make electrons heavier are left out.", "The remaining notes are on the crystal's structure and ground state.", "Dy is calculated as trivalent, with its 4f electrons held in the core, so their moment and levels are left out. Its PAW file is pslibrary's, regenerated with an added f projector that was set by agreement with VASP."], "caution": "The crystal's structure or ground state is in some doubt; see the notes after the results.", "values": {"plasma_frequency_eV": 3.64, "rms_fermi_velocity_1e5_m_per_s": 3.76, "resistivity_times_mean_free_path_1e-16_ohm_m2": 16.9}, "structure": {"origin_choice": 2, "cell": {"a": 7.828}, "sites": [["Dy", "8a", 0.125, 0.125, 0.125], ["Al", "16d", 0.5, 0.5, 0.5]], "relaxed_in": "r²SCAN", "starting_structure": "a calculated one from the Materials Project"}, "ground_state": {"method": "r²SCAN", "program": "our DFT code", "energy_above_hull_meV_per_atom": 0, "magnetic_order_without_4f_moments": "none"}, "notes_on_the_results": {"notes": ["On their own k-mesh, these sums have 0.72 states per eV and atom at the Fermi level.", "The remaining notes are on the crystal's structure and ground state.", "Learned potentials relaxed some other structures of this formula and put them higher, and DFT didn't calculate them, so one may still be lower."]}, "run_times": {"this_property": ["Our DFT code, r²SCAN single point with band energies, 3 runs (6 atoms, 7×7×7 k-mesh): from 6 s (bands at 35 k-points) to 13 s (bands at 72 k-points) on 4 vCPUs, summing to 28 s.", "Our DFT code, r²SCAN single point with band energies, 2 runs (6 atoms, 7×7×7 k-mesh, bands at 320 k-points): 5 to 6 s each on 16 vCPUs (AMD EPYC).", "BoltzTraP2, band interpolation and Boltzmann transport, 3 runs (6 atoms, 4 bands): from 8 s (35 irreducible k-points) to 10 s (72 irreducible k-points) on 4 vCPUs (AMD EPYC), summing to 27 s.", "Together these used 6.6 vCPU-minutes."]}}